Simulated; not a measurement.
{"formula": "CeCd3As3", "space_group": "Cmcm", "property": "band gap", "method": {"name": "HSE06, without phonons or spin–orbit coupling", "program": "dft", "known_error": "We have no test on such magnets, and in our tests on 44 magnetic insulators of 3d metals HSE06 missed the measured gap by 0.7 eV on average."}, "notes": ["Whether the gap is direct is judged in the zone of the magnetic cell, which is twice as large as the crystal's primitive cell and folds its bands.", "The remaining notes are on the crystal's structure and ground state.", "The crystal's relaxation began in space group Ama2 with 14 atoms in the primitive cell, and ended within 0.03 Å of the higher symmetry of space group Cmcm.", "r²SCAN leaves the 4f electron of trivalent Ce at the Fermi level, which can make an insulator a metal. A partly filled 4f shell has several states in r²SCAN, and a calculation can end in one that is up to 0.1 eV per atom above the lowest.", "r²SCAN+rVV10 can choose the wrong magnetic order, or give one to a crystal that really has none."], "structure": {"cell": {"a": 4.408, "b": 7.647, "c": 21.287}, "sites": [["Ce", "4a", 0, 0, 0], ["Cd", "4c", 0, 0.2724, 0.25], ["Cd", "8f", 0, 0.33, 0.627], ["As", "4c", 0, 0.6043, 0.25], ["As", "8f", 0, 0.3345, 0.0784]], "relaxed_in": "r²SCAN+rVV10", "starting_structure": "a calculated one from the Materials Project"}, "values": {"band_gap_eV": 1.14, "gap_type": "direct", "least_direct_gap_eV": 1.14}, "ground_state": {"method": "r²SCAN+rVV10", "program": "dft", "energy_above_hull_meV_per_atom": 0, "band_gap_eV": 0.83, "magnetic_order": "antiferromagnetic"}, "run_times": {"this_property": ["HSE06 single point with band energies, 2 runs (28 atoms, 8 k-points, bands at 7 k-points, spin-polarised): 16 to 27 min each on 32 vCPUs.", "PBEsol+U single point, 2 runs (28 atoms, 6 k-points, spin-polarised): 1.8 to 18 min each on 4 vCPUs (Intel Xeon).", "PBEsol+U search for the lowest filling of the orbitals (28 atoms, 6 k-points, spin-polarised, light settings): 5.7 min on 4 vCPUs (Intel Xeon).", "Together these used 24 vCPU-hours."]}}